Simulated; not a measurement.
{"formula": "Cu7Si", "space_group": "Fm-3m", "property": "shifts of the vibrations at Γ with pressure", "method": {"name": "harmonic modes at Γ, from force constants by perturbation theory in r²SCAN, in cells with 2% less and more volume, with the shape and atoms relaxed", "program": "The DFT code, with our own scripts for the modes and their slopes", "known_error": "In our only test on a metal, Sb, the slope was nearly twice the measured one, while in 14 insulators without moments, half of 62 measured slopes, all under 10 cm⁻¹ per GPa, were met within 0.4."}, "notes": ["A Grüneisen parameter is −d ln ν/d ln V, and a slope is that times the frequency over the bulk modulus, both at zero pressure and 0 K.", "In our tests, two codes' Grüneisen parameters differed by up to 0.15 for lines above 170 cm⁻¹, and mostly by up to 0.4 for those from 90 to 150, and none under 90 was compared. For a line near 90 cm⁻¹ that pressure softens fast, they were −5.9 and −4.4.", "In our tests on 20 non-magnetic metals in r²SCAN, 1.5 times the k-points along each axis changed the highest line's Grüneisen parameter by 3% or less in 18, and by 10 and 14% in the other two.", "The k-points can move a metal's low modes far: in our tests a denser mesh raised one by half in one metal, and made a large imaginary one real in another."], "caution": "Some of these results are doubtful; see the notes after them.", "structure": {"cell": {"a": 7.167}, "sites": [["Cu", "4a", 0, 0, 0], ["Cu", "24d", 0, 0.25, 0.25], ["Si", "4b", 0.5, 0.5, 0.5]], "relaxed_in": "r²SCAN", "starting_structure": "a calculated one from the Alexandria database"}, "values": {"highest_mode_slope_cm-1_per_GPa": 4.3, "highest_mode_gruneisen_parameter": 2.51, "least_gruneisen_parameter_of_modes_from_50_cm-1": 1.5, "modes": [{"frequency_cm-1": 88, "symmetry": "T2u", "allowed_in": "neither Raman nor infrared", "gruneisen_parameter": 2.6, "slope_cm-1_per_GPa": 1.4, "kinetic_energy_and_motion": "Cu 100%"}, {"frequency_cm-1": 121, "symmetry": "Eu", "allowed_in": "neither Raman nor infrared", "gruneisen_parameter": 1.6, "slope_cm-1_per_GPa": 1.2, "kinetic_energy_and_motion": "Cu 100%"}, {"frequency_cm-1": 132, "symmetry": "T1u", "allowed_in": "infrared", "gruneisen_parameter": 1.5, "slope_cm-1_per_GPa": 1.2, "kinetic_energy_and_motion": "Cu 88%"}, {"frequency_cm-1": 169, "symmetry": "T2u", "allowed_in": "neither Raman nor infrared", "gruneisen_parameter": 2.1, "slope_cm-1_per_GPa": 2.1, "kinetic_energy_and_motion": "Cu 100%"}, {"frequency_cm-1": 207, "symmetry": "T1u", "allowed_in": "infrared", "gruneisen_parameter": 1.96, "slope_cm-1_per_GPa": 2.4, "kinetic_energy_and_motion": "Cu 80%, Si 20%"}, {"frequency_cm-1": 257, "symmetry": "T1u", "allowed_in": "infrared", "gruneisen_parameter": 2.34, "slope_cm-1_per_GPa": 3.6, "kinetic_energy_and_motion": "Cu 99%"}, {"frequency_cm-1": 267, "symmetry": "A2u", "allowed_in": "neither Raman nor infrared", "gruneisen_parameter": 2.28, "slope_cm-1_per_GPa": 3.6, "kinetic_energy_and_motion": "Cu 100%"}, {"frequency_cm-1": 287, "symmetry": "T1u", "allowed_in": "infrared", "gruneisen_parameter": 2.51, "slope_cm-1_per_GPa": 4.3, "kinetic_energy_and_motion": "Si 62%, Cu 38%; stretches Cu–Si"}], "bulk_modulus_GPa": 167}, "ground_state": {"method": "r²SCAN", "program": "dft", "energy_above_hull_meV_per_atom": 12, "magnetic_order": "none"}, "notes_on_the_results": {"notes": ["If it's really a metal, free electrons largely hide the infrared lines.", "A separate calculation of its harmonic spectrum, by frozen waves, found no imaginary mode at its own wavevectors."]}, "run_times": {"this_property": ["r²SCAN relaxation in a fixed cell, 3 runs (8 atoms, 1,024 k-points, 1 step): 13 s each on 4 vCPUs (Intel Xeon), summing to 39 s.", "r²SCAN DFPT Γ-point phonons with their ground state, 3 runs (8 atoms, 1,024 k-points): 7.7 to 14 min each on 16 vCPUs, summing to 30 min.", "Together these used 8.0 vCPU-hours."]}}